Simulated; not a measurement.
{"formula": "BaAgAs", "space_group": "P6_3/mmc", "property": "point defect", "of": {"defect": "interstitial Ba"}, "method": {"name": "HSE06 supercell at one k-point, with the atoms held where r²SCAN+rVV10 left them after a search in PBEsol, and corrected for its size", "program": "VASP 6.6.1, with our DFT code for the band gap and the permittivities, and pydefect 0.10.1 for the correction"}, "notes": ["Charges from +2 to −2 were calculated, in a supercell of 48 atoms whose images lie 12.0 Å apart. There, at one mean-value k-point, away from Γ, VASP relaxed twelve defect structures with PBEsol, and then, with r²SCAN+rVV10, the best at each charge that the defect held. A relaxation stops, often at its first step in the second functional, once it is predicted to gain under 4 meV more in the first or 8 meV in the second, and that gain is counted. One that runs out of steps may have up to 50 meV left. The size correction (after Kumagai and Oba) uses a static permittivity of 20 to 22 by axis, from our DFT code's perturbation theory with r²SCAN. That functional gives this crystal a direct gap of only 0.41 eV, so the permittivity is a rough one, from a coarse k-mesh that avoids the points of high symmetry.", "Only its likeliest places were calculated, so a lower one may have been missed. Only the nearest neighbours are listed, so longer bonds may be left out."], "caution": "Some of these results are doubtful; see the notes after them.", "structure": {"cell": {"a": 4.607, "c": 8.91}, "sites": [["Ba", "2a", 0, 0, 0], ["Ag", "2c", "1/3", "2/3", 0.25], ["As", "2d", "1/3", "2/3", 0.75]], "relaxed_in": "r²SCAN+rVV10", "starting_structure": "a measured one from the Crystallography Open Database"}, "values": {"host_band_gap_eV": 0.69, "stable_charges": [2, 1, 0], "transition_levels": [{"charges": "+2/+1", "above_valence_band_eV": null, "below_conduction_band_eV": null}, {"charges": "+1/0", "above_valence_band_eV": null, "below_conduction_band_eV": null}]}, "ground_state": {"method": "r²SCAN+rVV10", "program": "our DFT code", "energy_above_hull_meV_per_atom": 0, "magnetic_order": "none"}, "notes_on_the_results": {"notes": ["VASP then ran HSE06 on four of the defect's structures and on the perfect cell, with the atoms held. Those are the states that were stable in r²SCAN or might become so, and the hybrid hasn't tested any other charge. The valence-band top is the perfect cell's highest level, moved by r²SCAN's step from its k-point to the true top, and the gap of 0.7 eV is HSE06's by our DFT code.", "A carrier is widely spread in the hybrid. In so small a cell its exchange with itself and the size correction then make its level too deep, so that isn't settled.", "As the Fermi level rises through the gap, the defect's charge goes from +2 to +1, then 0. (+2/+1) isn't settled, and came out 0.33 eV above the valence-band top and 0.36 eV below the conduction-band bottom. (+1/0) isn't settled, and came out 0.58 eV above the valence-band top and 0.11 eV below the conduction-band bottom. No negative state was found to be stable in the gap (though the crossing (0/−1) lies only 0.09 eV inside the conduction band).", "Counting from the valence-band top, the study from r²SCAN+rVV10's energies, in the same gap, has (+2/+1) at 0.44 eV; (+1/0) at 0.67 eV.", "At a charge of +2, it has 1 Ag at 3.06 Å, 4 As at 3.06 to 3.17 Å and 3 Ba at 3.25 Å, and one Ag atom has moved 1.7 Å away from it. At a charge of +1, with one unpaired electron and 50% of the atoms' spin on three Ba and one Ag, it has 1 Ag at 3.07 Å, 4 As at 3.11 to 3.19 Å and 3 Ba at 3.19 to 3.24 Å, and one Ag atom has moved 1.6 Å away from it. At a charge of 0, it has 3 Ag at 3.09 to 3.74 Å, 4 As at 3.13 to 3.23 Å and 3 Ba at 3.15 to 3.19 Å, and one Ag atom has moved 1.5 Å away from it.", "At a charge of +1 and 0 a carrier has a wide orbital, which in so small a cell gains up to 0.10 eV too much by exchange with itself, so it may be bound that much less.", "In r²SCAN another spin lay about as low at a charge of 0. The hybrid wasn't run with that spin, so such a charge may be more stable than it seems here.", "The remaining notes are on the crystal's structure and ground state.", "In r²SCAN+rVV10, a gap as narrow as this crystal's is often half the real one, or less."], "on_the_method": {"known_error": "This sort of defect wasn't checked systematically, but donors' levels deeper than 0.1 eV were 0.3 eV from measured ones on average, and anion vacancies' 0.5 eV."}}, "run_times": {"this_property": ["Our DFT code, r²SCAN single point, 2 runs (6 atoms): 6 s (75 k-points) and 8 s (320 k-points) on 4 vCPUs (AMD EPYC).", "Our DFT code, r²SCAN single point with band energies, 2 runs (6 atoms, 196 k-points): 8 s (bands at 3 k-points) and 19 s (bands at 76 k-points) on 4 vCPUs (AMD EPYC).", "Our DFT code, HSE06 single point (6 atoms, 108 k-points): 23 s on 16 vCPUs (Intel Xeon).", "Our DFT code, r²SCAN single point with band energies (6 atoms, 196 k-points, bands at 4 k-points): 10 s on 4 vCPUs (Intel Xeon).", "Our DFT code, r²SCAN DFPT permittivity and Born charges with their ground state (6 atoms, 75 k-points): 5.0 min on 4 vCPUs (Intel Xeon).", "Our DFT code, r²SCAN DFPT Γ-point phonons with their ground state (6 atoms, 75 k-points): 16 min on 4 vCPUs (Intel Xeon).", "pydefect, finite-size charge corrections, 16 runs: 2 to 3 s each on 4 vCPUs, summing to 36 s.", "Its runs, timed or not, include those on the perfect crystal, and the semilocal search for the defect's structures."]}}